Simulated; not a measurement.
{"formula": "Tl2AgI3", "space_group": "R-3", "property": "Bader charges", "method": {"name": "r²SCAN+rVV10, with Bader's analysis of the density", "program": "our DFT code", "known_error": "In our tests on over 100 crystals, our DFT code's and VASP's mean charges of an element differed by 0.01 e in the median, and by about 0.3 e at most, in perchlorates, where our DFT code's match a calculation with all the electrons."}, "notes": ["Sites are numbered by element in the order of the structure's list, and are given only where an element's atoms differ by 0.05 e or more.", "A Bader charge is not an oxidation state: in a salt it's usually smaller, and in an alloy it also counts how the atoms share the space.", "Our own script averages the atoms' charges, and gives any maximum of the density on a bond between two like atoms of a non-metal or metalloid to those atoms.", "The values leave out spin–orbit coupling.", "The remaining notes are on the crystal's structure and ground state.", "r²SCAN+rVV10 puts Cu's and Ag's filled d levels too high, so such a compound's gap is typically 1 to 2 eV too narrow, and can close.", "With spin–orbit coupling a gap in r²SCAN+rVV10 is usually too narrow, so it needn't be nearer the real one than the gap without."], "caution": "The crystal's structure or ground state is in some doubt; see the notes after the results.", "structure": {"cell": {"a": 10.412, "c": 19.757}, "sites": [["Tl", "18f", 0.032, 0.4059, 0.076], ["Ag", "3a", 0, 0, 0], ["Ag", "6c", 0, 0, 0.1567], ["I", "3b", 0, 0, 0.5], ["I", "6c", 0, 0, 0.2973], ["I", "18f", 0.0032, 0.2478, 0.9104]], "relaxed_in": "r²SCAN+rVV10", "starting_structure": "a measured one from the Crystallography Open Database"}, "values": {"mean_charges_e": {"Tl": 0.6, "Ag": 0.34, "I": -0.51}, "charges_of_unlike_sites_e": {"Ag1": 0.4, "Ag2": 0.32, "I1": -0.58, "I2": -0.51, "I3": -0.51}, "mean_basin_volumes_Å3": {"Tl": 30.5, "Ag": 21.8, "I": 41.1}}, "ground_state": {"method": "r²SCAN+rVV10", "program": "our DFT code", "energy_above_hull_meV_per_atom": 0, "magnetic_order": "none"}, "notes_on_the_results": {"notes": ["The remaining notes are on the crystal's structure and ground state.", "The ground state's band edges weren't searched for again with spin–orbit coupling, so its gap with that may be too wide."]}, "run_times": {"this_property": ["Our DFT code, r²SCAN+rVV10 single point with Bader charges (18 atoms, 81 k-points): 20 s on 16 vCPUs (AMD EPYC)."]}}